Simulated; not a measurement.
{"series": "Exchange of X in Co(C2H4)2X with H2, in the gas", "what_changes": "the ligand X", "about": "These values are gathered from the members' own records, and the series may have further members that aren't given here. A pair of members is compared in the methods that have both. The methods disagree on it if two put it in opposite orders, each by more than any stated margin, and it's otherwise too close to tell if one is within that margin. Signs are counted likewise. A percentage is null where the mean size is within the margin. Agreement between methods doesn't show that they're right.", "quantities": [{"quantity": "the reaction's enthalpy at 298 K, in kJ/mol", "methods_and_checks": ["Single points, in Gaussian bases, on PBE0-D3(BJ) structures, with shared vibrational and spin–orbit terms. CCSD(T) is in a triple-zeta basis, with MP2's correction to quadruple zeta. A member may never have been made. The check that follows covers only the members that are marked as within it. On 30 measured exchange enthalpies (nearly all the mean, per ligand, of replacing all of a centre's halides, methyls or hydrides with HF or water), ωB97M-V is off by a mean of 5 kJ/mol (11%), and passes the marks that were set beforehand."], "members": [{"member": "CoCp(C2H4)2 (X = Cp)", "note": "ωB97M-V's reaction energy is 95 kJ/mol below CCSD(T)'s 228 (both electronic), so the main value is unsure. The methods disagree on the spin of CoH(C2H4)2: the singlet is lower in ωB97M(2). Every value is for the triplet. CCSD(T) is unsure for CoCp(C2H4)2, whose T1 diagnostic is 0.042. Its own record has more doubts.", "ωB97M-V": 133.0, "PBE0-D3(BJ)": 127.8, "r²SCAN-D4": 183.0, "ωB97M(2)": 346.5, "CCSD(T)": 227.7}, {"member": "Co(MeCp)(C2H4)2 (X = MeCp, methylcyclopentadienyl)", "note": "ωB97M-V's reaction energy is 98 kJ/mol below CCSD(T)'s 233 (both electronic), so the main value is unsure. The methods disagree on the spin of CoH(C2H4)2: the singlet is lower in ωB97M(2). Every value is for the triplet. CCSD(T) is unsure for Co(MeCp)(C2H4)2, whose T1 diagnostic is 0.041. Its own record has more doubts.", "ωB97M-V": 135.4, "PBE0-D3(BJ)": 128.8, "r²SCAN-D4": 184.7, "ωB97M(2)": 352.9, "CCSD(T)": 232.9}, {"member": "Co(acac)(C2H4)2 (X = acac, acetylacetonato)", "note": "The methods disagree on the spin of Co(acac)(C2H4)2: the singlet is lower in ωB97M(2). Every value is for the triplet. The methods disagree on the spin of CoH(C2H4)2: the singlet is lower in ωB97M(2). Every value is for the triplet.", "ωB97M-V": 142.1, "PBE0-D3(BJ)": 131.3, "r²SCAN-D4": 149.9, "ωB97M(2)": 161.9, "CCSD(T)": 164.4}], "agreement": {"margin": 4.0, "all methods": {"on_each_member's_sign": {"agree": 3, "disagree": 0}, "on_each_pair's_order": {"agree": 0, "disagree": 2, "too_close_to_tell": 1}}, "PBE0-D3(BJ) against ωB97M-V": {"on_each_member's_sign": {"agree": 3, "disagree": 0}, "on_each_pair's_order": {"agree": 0, "disagree": 0, "too_close_to_tell": 3}, "mean_difference": -7.53, "mean_absolute_difference_as_percent_of_the_mean_size": 5.5, "mean_absolute_difference_in_changes_between_members_as_percent_of_their_mean_size": 61.5}, "r²SCAN-D4 against ωB97M-V": {"on_each_member's_sign": {"agree": 3, "disagree": 0}, "on_each_pair's_order": {"agree": 0, "disagree": 2, "too_close_to_tell": 1}, "mean_difference": 35.7, "mean_absolute_difference_as_percent_of_the_mean_size": 26.1, "mean_absolute_difference_in_changes_between_members_as_percent_of_their_mean_size": 463.7}, "ωB97M(2) against ωB97M-V": {"on_each_member's_sign": {"agree": 3, "disagree": 0}, "on_each_pair's_order": {"agree": 0, "disagree": 2, "too_close_to_tell": 1}, "mean_difference": 150.0, "mean_absolute_difference_as_percent_of_the_mean_size": 109.8, "mean_absolute_difference_in_changes_between_members_as_percent_of_their_mean_size": 2172.5}, "CCSD(T) against ωB97M-V": {"on_each_member's_sign": {"agree": 3, "disagree": 0}, "on_each_pair's_order": {"agree": 0, "disagree": 2, "too_close_to_tell": 1}, "mean_difference": 71.5, "mean_absolute_difference_as_percent_of_the_mean_size": 52.3, "mean_absolute_difference_in_changes_between_members_as_percent_of_their_mean_size": 826.4}}}, {"quantity": "the saddle point's enthalpy over the separate reactants at 298 K, in kJ/mol", "methods_and_checks": ["Single points, in Gaussian bases, on PBE0-D3(BJ) structures, with shared vibrational and spin–orbit terms. CCSD(T) is in a triple-zeta basis, with MP2's correction to quadruple zeta. A member may never have been made. The check that follows covers only the members that are marked as within it. A check on 9 measured activation energies (of β-hydride elimination from alkyls of B, Al and Ga, and of the decay of SiH4, Si2H6 and GeH4) missed its marks, as only 5 gave a saddle in PBE0. With ωB97M-V added for such saddles, 9 of the same cases give one, and ωB97M-V is off by a mean of 10 kJ/mol (6.3%), and most on Si2H6, whose saddle lies under its products. Its changes between like molecules are 83% off, and too few are clear for a verdict. Any complex of the two reactants isn't calculated here. Where a Lewis acid meets a base such as NH3 or H2O, the barrier from their complex can be higher by 100 kJ/mol or more."], "members": [{"member": "CoCp(C2H4)2 (X = Cp)", "note": "The saddle is a singlet, and leads to products of that spin or to their complex. Reaching the triplet product needs a change of spin, and a saddle in that spin may lie lower. Oxidative addition followed by reductive elimination, a common path on a centre with d electrons to spare, wasn't searched. ωB97M-V's reaction energy is 95 kJ/mol below CCSD(T)'s 228 (both electronic), so the main value is unsure. In ωB97M-V, the saddle is a mixture of spins (⟨S²⟩ is 0.86, against 0.00 for a pure singlet), and its energy isn't corrected for that. Its own record has more doubts.", "ωB97M-V": 218.5, "PBE0-D3(BJ)": 188.0, "r²SCAN-D4": 192.2, "ωB97M(2)": 300.7}, {"member": "Co(MeCp)(C2H4)2 (X = MeCp, methylcyclopentadienyl)", "note": "The saddle is a singlet, and leads to products of that spin or to their complex. Reaching the triplet product needs a change of spin, and a saddle in that spin may lie lower. Oxidative addition followed by reductive elimination, a common path on a centre with d electrons to spare, wasn't searched. ωB97M-V's reaction energy is 98 kJ/mol below CCSD(T)'s 233 (both electronic), so the main value is unsure. In ωB97M-V, the saddle is a mixture of spins (⟨S²⟩ is 0.88, against 0.00 for a pure singlet), and its energy isn't corrected for that. Its own record has more doubts.", "ωB97M-V": 219.2, "PBE0-D3(BJ)": 186.1, "r²SCAN-D4": 188.8, "ωB97M(2)": 297.2}, {"member": "Co(acac)(C2H4)2 (X = acac, acetylacetonato)", "note": "In enthalpy the saddle lies below the separate products, so parting those takes more than this barrier. Oxidative addition followed by reductive elimination, a common path on a centre with d electrons to spare, wasn't searched. The methods disagree on the spin of Co(acac)(C2H4)2: the singlet is lower in ωB97M(2). Every value is for the triplet. Its own record has more doubts.", "ωB97M-V": 119.8, "PBE0-D3(BJ)": 103.4, "r²SCAN-D4": 104.4, "ωB97M(2)": 115.3, "CCSD(T)": 123.6}], "agreement": {"margin": 4.0, "all methods": {"on_each_member's_sign": {"agree": 3, "disagree": 0}, "on_each_pair's_order": {"agree": 2, "disagree": 0, "too_close_to_tell": 1}}, "PBE0-D3(BJ) against ωB97M-V": {"on_each_member's_sign": {"agree": 3, "disagree": 0}, "on_each_pair's_order": {"agree": 2, "disagree": 0, "too_close_to_tell": 1}, "mean_difference": -26.7, "mean_absolute_difference_as_percent_of_the_mean_size": 14.3, "mean_absolute_difference_in_changes_between_members_as_percent_of_their_mean_size": 16.8}, "r²SCAN-D4 against ωB97M-V": {"on_each_member's_sign": {"agree": 3, "disagree": 0}, "on_each_pair's_order": {"agree": 2, "disagree": 0, "too_close_to_tell": 1}, "mean_difference": -24.0, "mean_absolute_difference_as_percent_of_the_mean_size": 12.9, "mean_absolute_difference_in_changes_between_members_as_percent_of_their_mean_size": 15.1}, "ωB97M(2) against ωB97M-V": {"on_each_member's_sign": {"agree": 3, "disagree": 0}, "on_each_pair's_order": {"agree": 2, "disagree": 0, "too_close_to_tell": 1}, "mean_difference": 51.9, "mean_absolute_difference_as_percent_of_the_mean_size": 29.5, "mean_absolute_difference_in_changes_between_members_as_percent_of_their_mean_size": 87.2}}}]}